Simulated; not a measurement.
{"formula": "CuNbO3", "space_group": "P2_1/c", "property": "point defect", "of": {"defect": "N on O's site", "site": ["O", "4e", 0.0527, 0.0646, 0.8079]}, "method": {"name": "HSE06 supercell at one k-point, with the atoms held where r²SCAN left them after a search in PBEsol, and corrected for its size", "program": "VASP 6.6.1, with our DFT code for the band gap and the permittivities, and pydefect 0.10.1 for the correction"}, "notes": ["Only the nearest neighbours are listed, so longer bonds may be left out.", "The remaining notes are on the crystal's structure and ground state.", "A real form can lie above another if it is made at high pressure or temperature. DFT can also misrank two forms, as r²SCAN puts rutile above anatase, and hcp Co above bcc.", "r²SCAN binds monovalent Cu in oxides too weakly against divalent Cu and the metal, by about 0.1 eV for each Cu atom in our test against measurement. So it makes Cu₂O unstable against CuO and Cu, though the real one is stable.", "r²SCAN puts Cu's and Ag's filled d levels too high, so such a compound's gap is typically 0.8 to 1.5 eV too narrow, and can close."], "caution": "Some of these results are doubtful; see the notes after them.", "structure": {"cell": {"a": 5.65, "b": 5.115, "c": 7.685, "beta": 95.35}, "sites": [["Cu", "4e", 0.2403, 0.2303, 0.0025], ["Nb", "4e", 0.2584, 0.732, 0.2815], ["O", "4e", 0.0527, 0.0646, 0.8079], ["O", "4e", 0.247, 0.6215, 0.0056], ["O", "4e", 0.437, 0.0549, 0.1917]], "relaxed_in": "r²SCAN", "starting_structure": "a measured one from the Crystallography Open Database"}, "values": {"host_band_gap_eV": 1.82, "stable_charges": [0, -1], "transition_levels": [{"charges": "0/-1", "above_valence_band_eV": 0.91, "below_conduction_band_eV": 0.9}]}, "ground_state": {"method": "r²SCAN", "program": "our DFT code", "energy_above_hull_meV_per_atom": 73, "magnetic_order": "none"}, "notes_on_the_results": {"notes": ["Charges from +1 to −1 were calculated, in a supercell of 80 atoms whose images lie 10.2 Å apart. There, at one mean-value k-point, away from Γ, VASP relaxed twelve defect structures with PBEsol, and then, with r²SCAN, the best at each charge that the defect held. A relaxation stops, often at its first step in the second functional, once it is predicted to gain under 4 meV more in the first or 8 meV in the second, and that gain is counted. One that runs out of steps may have up to 50 meV left. The size correction (after Kumagai and Oba) uses a static permittivity of 35 to 54 by axis. Of three sites it is on the one that is lowest at a charge of −1, by 0.04 and 0.10 eV in PBEsol. Its other charges were started only there, and on another site its levels may differ. Of the six sites that O has, only three were calculated.", "VASP then ran HSE06 on four of the defect's structures and on the perfect cell, with the atoms held. Those are the states that were stable in r²SCAN or might become so, and the hybrid hasn't tested any other charge. The valence-band top is the perfect cell's highest level, moved by r²SCAN's step from its k-point to the true top, and the gap of 1.8 eV is HSE06's by our DFT code.", "As the Fermi level rises through the gap, the defect's charge goes from 0 to −1. (0/−1) lies 0.91 eV above the valence-band top and 0.90 eV below the conduction-band bottom. No positive state was found to be stable in the gap (though the crossing (+1/0) lies only 0.03 eV inside the valence band).", "Counting from the valence-band top, the study from r²SCAN's energies, in the same gap, has (+1/0) at 0.80 eV; (0/−1) at 1.12 eV.", "At a charge of −1, it has 2 Cu at 1.89 to 2.18 Å and 2 Nb at 1.92 to 2.01 Å, where O had 2 Nb at 1.93 to 2.10 Å and 1 Cu at 1.94 Å. At a charge of 0, with one unpaired electron and 58% of the atoms' spin on one Cu, it has 2 Cu at 1.88 to 2.08 Å and 2 Nb at 1.94 to 2.10 Å, where O had 2 Nb at 1.93 to 2.10 Å and 1 Cu at 1.94 Å.", "At a charge of +1, HSE06 leaves a force of 0.8 eV/Å, net of any in the perfect cell, on an atom of a localised state that misses being stable by 0.03 eV, so that state might gain up to some tenths of an eV by relaxing.", "The remaining notes are on the crystal's structure and ground state.", "The crystal's relaxation began in space group Pc with 20 atoms in the primitive cell, and ended within 0.03 Å of the higher symmetry of space group P2_1/c.", "Another structure of this formula, a measured one (COD 1530352) in space group C2/m, lies 41 meV per atom below the crystal."], "on_the_method": {"known_error": "Only two deep acceptors' levels were checked, which were 0.06 and 0.13 eV deeper than measured."}}, "run_times": {"this_property": ["Our DFT code, r²SCAN single point (20 atoms, 48 k-points): 16 s on 4 vCPUs (Intel Xeon).", "Our DFT code, r²SCAN single point (20 atoms, 168 k-points): 8 s on 16 vCPUs (AMD EPYC).", "Our DFT code, HSE06 single point with band energies (20 atoms, 72 k-points, bands at 4 k-points): 2.9 min on 16 vCPUs (Intel Xeon).", "Our DFT code, r²SCAN single point with band energies (20 atoms, 80 k-points, bands at 4 k-points): 19 s on 4 vCPUs (Intel Xeon).", "Our DFT code, r²SCAN DFPT Γ-point phonons, permittivity and Born charges with their ground state (20 atoms, 96 k-points, further k-points of its own for the field's response): 1.9 min on 16 vCPUs (AMD EPYC).", "pydefect, finite-size charge corrections, 21 runs: 2 to 4 s each on 4 vCPUs, summing to 61 s.", "Its runs, timed or not, include those on the perfect crystal, and the semilocal search for the defect's structures."]}}